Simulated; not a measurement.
{"formula": "Lu2Cu(SO4)2(TeO3)2", "space_group": "P-1", "property": "band gap and magnetic moments under pressure", "method": {"name": "r²SCAN, from cells of slightly less and more volume with the shape and atoms relaxed, at 0 K", "program": "dft", "known_error": "In our tests of r²SCAN on nine mostly stiff crystals without moments, the gap's dE/d ln V was on average 1.0 eV from the measured one and its dE/dP 7 meV per GPa, though a soft crystal's error per GPa can be many times that, and those tests say nothing of a magnet's slopes."}, "notes": ["The slopes leave out spin–orbit coupling, which can change them.", "The remaining notes are on the crystal's structure and ground state.", "r²SCAN can choose the wrong magnetic order, or give one to a crystal that really has none."], "caution": "Some of these results are doubtful; see the notes after them.", "structure": {"cell": {"a": 5.331, "b": 8.102, "c": 8.128, "alpha": 114.96, "beta": 105.7, "gamma": 96.92}, "sites": [["Lu", "2i", 0.3269, 0.2666, 0.4659], ["Cu", "1a", 0, 0, 0], ["Te", "2i", 0.3738, 0.7365, 0.859], ["S", "2i", 0.0924, 0.7719, 0.2717], ["O", "2i", 0.0348, 0.2549, 0.9246], ["O", "2i", 0.0584, 0.8061, 0.773], ["O", "2i", 0.1079, 0.321, 0.6759], ["O", "2i", 0.1992, 0.9745, 0.416], ["O", "2i", 0.3213, 0.6844, 0.2818], ["O", "2i", 0.3724, 0.5773, 0.6103], ["O", "2i", 0.3851, 0.0742, 0.1499]], "relaxed_in": "r²SCAN", "starting_structure": "a measured one from the Crystallography Open Database"}, "values": {"gap_slope_with_pressure_meV_per_GPa": -17.4, "gap_slope_with_log_volume_eV": 0.81, "least_direct_gap_slope_with_log_volume_eV": 0.82, "log_moment_slope_with_log_volume": -0.09, "hydrostatic_bulk_modulus_GPa": 46.4}, "ground_state": {"method": "r²SCAN", "program": "dft", "energy_above_hull_meV_per_atom": 0, "band_gap_eV": 1.71, "band_gap_with_spin_orbit_eV": 1.7, "magnetic_order": "antiferromagnetic"}, "notes_on_the_results": {"notes": ["With 2% less and more volume (steps of 0.02 in ln V), and the shape and atoms relaxed, in the same magnetic order, the pressure changes by +0.97 and −0.89 GPa, which is a bulk modulus of 46.4 GPa. Each 1% of volume changes a by 0.13%, b by 0.42% and c by 0.37%, and the angles too.", "The r²SCAN gap changes by −19 meV when squeezed and by +13 meV when stretched, so dE/d ln V is 0.81 eV and dE/dP is −17.4 meV per GPa.", "The gap stays direct, so the least direct gap has nearly the same slope.", "The integral of the spin density's size, which is 0.05 μB per atom, changes by +0.17% when squeezed and by −0.18% when stretched, so d ln m/d ln V is −0.09.", "A slope of under 1 eV in the volume is within the method's error, so even its sign is unsure.", "The remaining notes are on the crystal's structure and ground state.", "Without a U, the gap in r²SCAN of a compound with moments on an open d shell can be several times too narrow."]}, "run_times": {"this_property": ["r²SCAN relaxation in a fixed cell, 9 runs (42 atoms, 80 k-points, spin-polarised): from 1.8 min (4 steps) to 3.6 min (6 steps) on 16 vCPUs (AMD EPYC), summing to 26 min.", "r²SCAN single point with band energies, 3 runs (42 atoms, 80 k-points, bands at 40 k-points, spin-polarised): 67 to 79 s each on 16 vCPUs (AMD EPYC), summing to 3.6 min.", "Together these used 7.9 vCPU-hours."]}}